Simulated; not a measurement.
{"formula": "Mg2ZnS3", "space_group": "Cc", "property": "large polarons", "method": {"name": "r²SCAN, by Fröhlich's model and Feynman's solution of it, from the band masses, the Born charges and the vibrations at Γ", "program": "dft", "known_error": "In our tests on six simple semiconductors and halides, the electrons' coupling lay within 20% of the value that follows from measurements in five (listed by Devreese, arXiv:cond-mat/0004497) and was half of it in CuCl (whose measured phonon we took from memory), and holes, edges of d or f bands and compounds of Pb, Bi or Po weren't tested."}, "notes": ["Masses are in electron masses, at the polar phonons' energy from each band edge, and α is the Fröhlich coupling. The model leaves out short-range forces, which can trap a carrier whatever its α.", "The remaining notes are on the crystal's structure and ground state.", "The gap in r²SCAN is typically 20 to 30% too narrow, by our tests."], "structure": {"cell": {"a": 6.821, "b": 11.833, "c": 6.811, "beta": 109.32}, "sites": [["Mg", "4a", 0, 0.0836, 0], ["Mg", "4a", 0.001, 0.2529, 0.5003], ["Zn", "4a", 0.0017, 0.4187, 0.0016], ["S", "4a", 0.3662, 0.4156, 0.1202], ["S", "4a", 0.3795, 0.2439, 0.6211], ["S", "4a", 0.3816, 0.0777, 0.1346]], "relaxed_in": "r²SCAN", "starting_structure": "a calculated one from the Alexandria database"}, "values": {"electron_frohlich_coupling": 0.789, "electron_polaron_binding_meV": 39, "electron_polaron_mass_m_e": 0.3, "hole_frohlich_coupling": 1.86, "hole_polaron_binding_meV": 93, "hole_polaron_mass_m_e": 1.8, "mean_longitudinal_polar_phonon_meV": 49}, "ground_state": {"method": "r²SCAN", "program": "dft", "energy_above_hull_meV_per_atom": 31, "magnetic_order": "none"}, "notes_on_the_results": {"notes": ["ε∞ is 4.24 and ε₀ is 6.98, and 1/ε∞ − 1/ε₀, as a mean over directions, is 0.0925. The longitudinal polar modes that screen most lie between 43 and 52 meV.", "Electrons, at Γ: the conductivity mass is 0.26, and α uses ⟨√m⟩² = 0.26. Summed over the polar modes, α is 0.79, and with a mean phonon of 49 meV the length √(ħ/2mω) is 17.4 Å. The polaron is bound by 38.9 meV, and its mass is 0.30.", "Holes, at Γ: the conductivity mass is 1.3, and α uses ⟨√m⟩² = 1.4, over 3 bands. Summed over the polar modes, α is 1.86, and with a mean phonon of 49 meV the length √(ħ/2mω) is 7.4 Å. The polaron is bound by 92.8 meV, and its mass is 1.8. The bands' mixing, which is left out, would make the polaron heavier. By direction and band, the masses run from about 0.26 to 5.1 or more, so one mass stands for them only roughly."]}, "run_times": {"this_property": ["r²SCAN DFPT Γ-point phonons, permittivity and Born charges with their ground state (12 atoms, 36 k-points, 36-point k-mesh for the density and further k-points of its own for the field's response): 44 s on 16 vCPUs (AMD EPYC).", "r²SCAN single point with band energies (12 atoms, 36 k-points, bands at 105 k-points): 11 s on 16 vCPUs (AMD EPYC).", "Together these used 15 vCPU-minutes."]}}